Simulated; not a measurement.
{"formula": "Li2AgIn8", "space_group": "P4/mmm", "property": "Bader charges", "method": {"name": "r²SCAN, with Bader's analysis of the density", "program": "our DFT code", "known_error": "In our tests on over 100 crystals, our DFT code's and VASP's mean charges of an element differed by 0.01 e in the median, and by about 0.3 e at most, in perchlorates, where our DFT code's match a calculation with all the electrons."}, "notes": ["Sites are numbered by element in the order of the structure's list, and are given only where an element's atoms differ by 0.05 e or more.", "A Bader charge is not an oxidation state: in a salt it's usually smaller, and in an alloy it also counts how the atoms share the space.", "Our own script averages the atoms' charges, and gives any maximum of the density on a bond between two like atoms of a non-metal or metalloid to those atoms.", "Electrons between the atoms, as in an electride, count as an atom's unless the density has a maximum there."], "structure": {"cell": {"a": 4.645, "c": 11.969}, "sites": [["Li", "2g", 0, 0, 0.3227], ["Ag", "1a", 0, 0, 0], ["In", "2e", 0, 0.5, 0.5], ["In", "2h", 0.5, 0.5, 0.3136], ["In", "4i", 0, 0.5, 0.1395]], "relaxed_in": "r²SCAN", "starting_structure": "a calculated one from the Alexandria database"}, "values": {"mean_charges_e": {"Li": 0.88, "Ag": -0.54, "In": -0.15}, "charges_of_unlike_sites_e": {"In1": -0.31, "In2": -0.3, "In3": 0.0}, "mean_basin_volumes_Å3": {"Li": 4.2, "Ag": 22.0, "In": 28.5}}, "ground_state": {"method": "r²SCAN", "program": "our DFT code", "energy_above_hull_meV_per_atom": 20, "magnetic_order": "none"}, "run_times": {"this_property": ["Our DFT code, r²SCAN single point with Bader charges (11 atoms, 384 k-points): 26 s on 4 vCPUs (Intel Xeon)."]}}